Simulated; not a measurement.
{"formula": "MgZn3O4", "space_group": "Pmn2_1", "property": "self-trapping of a carrier as a small polaron", "of": {"carrier": "hole"}, "method": {"name": "r²SCAN supercell at one k-point, searched from several distortions in PBEsol, with the carrier's self-interaction avoided by taking its energy from an orbital of the distorted, neutral cell and its forces from a run with a twentieth of it, and corrected for the cell's size", "program": "VASP 6.6.1, with our DFT code for the permittivities, and pydefect 0.10.1 for the correction", "known_error": "In 34 cases in oxides and halides, of which only three were free holes, it agreed with measurement on whether a carrier traps itself."}, "notes": ["Only a few of the crystal's bonds and sites were distorted, so a trap elsewhere isn't ruled out.", "The remaining notes are on the crystal's structure and ground state.", "The gap of an oxide of Zn, Cd, In or tetravalent Sn in r²SCAN is often half the real one."], "values": {"trapping_energy_eV": 0.0}, "structure": {"cell": {"a": 6.486, "b": 5.617, "c": 5.187}, "sites": [["Mg", "2a", 0, 0.1659, 0], ["Zn", "2a", 0, 0.8307, 0.4997], ["Zn", "4b", 0.2499, 0.3342, 0.5], ["O", "2a", 0, 0.1657, 0.6195], ["O", "2a", 0, 0.8339, 0.1175], ["O", "4b", 0.2487, 0.3326, 0.1178]], "relaxed_in": "r²SCAN", "starting_structure": "a calculated one from the Alexandria database"}, "ground_state": {"method": "r²SCAN", "program": "our DFT code", "energy_above_hull_meV_per_atom": 24, "magnetic_order": "none"}, "notes_on_the_results": {"notes": ["The supercell has 64 atoms, and its images lie 10.0 Å apart. In that cell, at one mean-value k-point, away from Γ, VASP relaxed four starting distortions with PBEsol, in which none bound the hole, and then the likeliest of them with r²SCAN. In r²SCAN, at that k-point, the undistorted cell's highest filled orbital is 65% on O and 34% on Zn, counting only what lies within spheres about the atoms.", "No self-trapped hole was found. Held on a single O (one with 1 Mg and 3 Zn neighbours), it costs 0.18 eV more than a free hole at the valence-band top, and is on the verge of spreading out. So the trapping energy is given as 0. A large polaron, wider than the cell, isn't ruled out.", "A starting distortion around a single atom was calculated for O and Zn, and for no other element. A lower state may have been missed, since the starting structures covered two of the three sites of O. The valence-band top is mixed with Zn's 3d levels, which r²SCAN puts too high. That favours a free hole, so a hole that would trap itself may have been missed."]}, "run_times": {"this_property": ["Our DFT code, r²SCAN single point (16 atoms, 48 k-points): 11 s on 4 vCPUs (AMD EPYC).", "Our DFT code, r²SCAN DFPT Γ-point phonons, permittivity and Born charges with their ground state (16 atoms, 96 k-points, further k-points of its own for the field's response): 77 s on 16 vCPUs (AMD EPYC).", "pydefect, finite-size charge corrections, 2 runs: 2 to 3 s each on 4 vCPUs (AMD EPYC)."]}}